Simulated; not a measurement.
{"formula": "C12H13CuNO3", "space_group": "P-1", "property": "band gap", "method": {"name": "HSE06, without phonons or spin–orbit coupling", "program": "dft", "known_error": "In our tests on nine magnetic oxides of copper, HSE06's gap was always wider than the measured one, by 1.4 eV on average."}, "notes": ["Excitations within a partly filled d shell can absorb light far below this gap.", "Coordinates of k are in the reciprocal axes of the conventional cell.", "The remaining notes are on the crystal's structure and ground state.", "r²SCAN binds monovalent Cu in oxides too weakly against divalent Cu and the metal, by about 0.1 eV for each Cu atom in our test against measurement. So it makes Cu₂O unstable against CuO and Cu, though the real one is stable.", "r²SCAN+rVV10 can choose the wrong magnetic order, or give one to a crystal that really has none."], "values": {"band_gap_eV": 2.99, "gap_type": "direct", "valence_top_at": "zone-boundary point k = (0.5, 0, −0.5)", "conduction_bottom_at": "zone-boundary point k = (0.5, 0, −0.5)", "least_direct_gap_eV": 2.99, "sizes_of_the_largest_moments_within_atomic_spheres_μB": {"Cu": 0.74}}, "structure": {"cell": {"a": 8.342, "b": 8.756, "c": 9.013, "alpha": 68.02, "beta": 84.15, "gamma": 67.17}, "sites": [["N", "2i", 0.1345, 0.2241, 0.2737], ["H", "2i", -0.0239, 0.4773, 0.1374], ["H", "2i", 0.0371, 0.3052, 0.7786], ["H", "2i", 0.1736, 0.4876, 0.4283], ["H", "2i", 0.213, 0.1335, 0.006], ["H", "2i", 0.2192, 0.9128, 0.1017], ["H", "2i", 0.2193, 0.5846, 0.0402], ["H", "2i", 0.3117, 0.9762, 0.405], ["H", "2i", 0.3856, 0.9509, 0.9748], ["H", "2i", 0.3882, 0.2814, 0.8035], ["H", "2i", 0.3855, 0.2628, 0.6133], ["H", "2i", 0.4298, 0.9383, 0.6722], ["H", "2i", 0.4746, 0.6308, 0.8578], ["H", "2i", 0.4697, 0.6532, 0.3417], ["Cu", "2i", 0.0945, 0.8576, 0.6562], ["C", "2i", 0.0436, 0.1937, 0.7501], ["C", "2i", 0.0558, 0.7646, 0.3876], ["C", "2i", 0.1107, 0.3897, 0.1748], ["C", "2i", 0.1468, 0.0244, 0.8524], ["C", "2i", 0.1648, 0.587, 0.4758], ["C", "2i", 0.246, 1.0067, 0.992], ["C", "2i", 0.2461, 0.4487, 0.1217], ["C", "2i", 0.2678, 0.5307, 0.6128], ["C", "2i", 0.2974, 0.1103, 0.3262], ["C", "2i", 0.3997, 0.343, 0.675], ["C", "2i", 0.4149, 0.3301, 0.1772], ["C", "2i", 0.4405, 0.158, 0.2821], ["O", "2i", 0.0518, 0.8924, 0.432], ["O", "2i", 0.1698, 0.8755, 0.8404], ["O", "2i", 0.2653, 0.624, 0.6951]], "relaxed_in": "r²SCAN+rVV10", "starting_structure": "a measured one from the Crystallography Open Database"}, "ground_state": {"method": "r²SCAN+rVV10", "program": "dft", "energy_above_hull_meV_per_atom": 204, "band_gap_eV": 1.54, "magnetic_order": "antiferromagnetic"}, "notes_on_the_results": {"notes": ["The conduction bands are as low at the zone-boundary point k = (0, 0.5, 0.5), to within 0.01 eV.", "The remaining notes are on the crystal's structure and ground state.", "Its volume ends 5% smaller than in the measured structure from which it began. The calculation leaves out thermal and zero-point expansion."]}, "run_times": {"this_property": ["HSE06 single point with band energies (60 atoms, 18 k-points, bands at 7 k-points, spin-polarised): 2.1 min on 32 vCPUs (Intel Xeon)."]}}